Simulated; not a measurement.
{"material": "amorphous SiO₂/largely crystalline HfO₂ with an oxide layer of 50% Al and 50% Ti, at 3.6×10¹⁴ cations/cm²", "family": "thinner and thicker dipole layers between amorphous silica and largely crystalline hafnia", "design": {"dopant": "Al", "codopant": "Ti", "share": 50, "cations": 4}, "added_cations_1e14_per_cm2": {"Al": 1.81, "Ti": 1.81}, "method": "Learned potentials made this structure. NEP89 quenched the two films, and PET-MAD relaxed them, and then, with every mass set to 25 u, melted the middle of the stack at 5000 K, held it at 3200 K for 4.5 ps, cooled it to 1400 K in 9 ps and then to 100 K, and relaxed it. r²SCAN at 500 eV (PAW, Γ point, dipole correction) then relaxed it for up to 12 steps, towards 0.12 eV/Å. Atoms tagged 0 stayed where the potentials put them, and those tagged 2 moved as one body. The undoped stacks' and crystalline oxides' values were calculated beforehand in the DFT code, with the same PAW files. A threshold shift is the vacuum step of a blank, which is the same stack with a layer of HfO₂, less this stack's. The blank's layer has as many cations as this one. What HSE06 adds to the blank is taken from a blank with eight. No cell was tested for whether bonds still join the silica to the hafnia.", "check_against_measurements": "At this dose the method failed its check. With La, Al and Y, mean shifts from the blank were 0.165 V off, where predicting no shift gives 0.166, though the three came out in the measured order. From the stack with no layer, which wasn't the check's zero, they were 0.05 V off. The measured values were interpolated or scaled from other doses, and the other elements and quantities are unchecked at this one. Measured with Al alone, in other stacks: +40 mV for each 10¹⁴/cm² (Suarez-Segovia et al., IEEE Electron Device Letters), and +0.12 V for 0.56 nm of its oxide (Zheng et al., IEEE Transactions on Electron Devices, 2022). Measured with Ti alone, in other stacks: about +0.25 V for 1 nm of its oxide (Maeng et al., Applied Physics Letters 96, 082905, 2010).", "limits": "There is no silicon channel, gate metal or fixed charge, and the layer was put at the interface by hand. The potentials have no explicit long-range electrostatics. PET-MAD's energies favour large dipoles more than r²SCAN's do, so it probably exaggerates differences between layers. The slab's free faces can set its gap. The melt's height is fixed by an assumed volume for each oxide, which the added thickness mostly repeats.", "note": "This is one small glass. Its step scatters from glass to glass by 0.6 to 1.2 V, depending on the layer, so only the mean of many is a prediction. A state's shares are as the DFT code divides it among the atoms, and another division would give other shares.", "zero_of_the_shifts": "The blank only adds HfO₂ to HfO₂, which should shift nothing, yet its vacuum step lies 0.21 ± 0.05 V from that of the stack with no layer, for an unknown cause. So the zero of these shifts is unsure by about that much, and those from the blank were mostly more negative than the measured ones.", "threshold_shift_of_all_cells_V": {"mean": 0.027, "standard_error": 0.071, "cells": 127, "mean_from_the_stack_with_no_layer": 0.244}, "r2SCAN": {"vacuum_step_hafnia_less_silica_eV": -1.881, "slab_gap_eV": 3.283, "highest_filled_state_shares": {"O": 0.96, "Si": 0.01, "Hf": 0.04, "Al": 0.0, "Ti": 0.0}, "lowest_empty_state_shares": {"O": 0.17, "Si": 0.0, "Hf": 0.03, "Al": 0.01, "Ti": 0.79}, "threshold_shift_V": 0.419, "largest_force_left_eV_per_angstrom": 0.066, "dopants": {"Al": {"effective_coordination_number": 4.3, "oxygen_bond_angstrom": 1.801, "share_of_its_oxygens_on_Si": 0.22, "share_of_its_oxygens_on_Hf": 0.89}, "Ti": {"effective_coordination_number": 4.0, "oxygen_bond_angstrom": 1.858, "share_of_its_oxygens_on_Si": 0.56, "share_of_its_oxygens_on_Hf": 0.67}}, "Si_O_Si_bridges": 41, "oxygens_on_one_Si": 14, "O_O_bonds": 0}, "structure_from_the_learned_potentials": {"cell_angstrom": [10.5, 10.5, 28.0], "elements": "O Si O Si O O Si Si O Si O Si O O O O Si O O O O Si Si O O O Si O O O O O Si O O O O Si O O O O Si O O Si Si Si O O O Si O O Si O O O O O O Si Si O O O O O Si Si Si Si O O O O O Hf O Hf O Hf O O O O Hf O O O Hf O O O Hf Hf O O O O O Hf O O O Hf O O O O O Hf Hf Hf Hf Hf Hf O O Hf O O O O Hf Hf O Hf O O Hf O Hf O O O O Hf Hf Hf O O O O Al O Ti Ti O O O Al O O O", "tags": "11000111100000111010100001100110101010001001010000001100100111111111110012121112111122121221121111122122122212211212212221221212222211112212121111111111111", "positions_angstrom": [[2.301, 3.99, 14.773], [7.306, 3.668, 10.977], [5.775, 4.204, 5.724], [0.482, 7.724, 6.367], [7.397, 4.171, 7.734], [3.055, 3.867, 10.121], [7.38, 10.052, 11.781], [5.543, 9.275, 17.787], [6.371, 3.549, 12.264], [7.151, 4.893, 6.287], [1.87, 5.605, 8.603], [2.647, 4.184, 8.613], [4.549, 8.046, 6.625], [10.038, 4.964, 7.599], [6.904, 2.624, 9.812], [7.161, 5.151, 10.364], [6.419, 6.517, 9.983], [0.224, 9.252, 5.823], [7.601, 7.627, 9.833], [6.677, 8.81, 7.738], [7.578, 0.826, 12.73], [1.114, 0.074, 6.276], [10.056, 5.0, 5.968], [2.691, 8.866, 8.528], [0.391, 0.531, 7.644], [1.615, 5.184, 12.028], [2.16, 3.773, 11.446], [0.072, 7.45, 7.943], [1.223, 1.496, 5.494], [10.398, 6.074, 10.2], [0.234, 8.411, 16.685], [8.544, 4.627, 5.463], [2.577, 8.777, 10.166], [0.797, 4.043, 5.487], [3.127, 3.033, 12.473], [3.434, 2.932, 5.779], [6.978, 10.158, 10.175], [5.918, 7.465, 7.256], [4.088, 4.281, 7.878], [10.306, 6.548, 5.485], [6.915, 9.939, 17.178], [8.363, 1.619, 7.829], [0.286, 5.98, 8.623], [0.886, 2.938, 10.95], [2.669, 10.062, 6.329], [6.437, 3.848, 13.859], [9.507, 0.617, 8.451], [7.537, 9.067, 9.084], [5.611, 6.534, 8.549], [2.092, 7.518, 6.315], [8.942, 9.605, 8.556], [4.738, 3.371, 6.681], [8.848, 3.309, 11.401], [9.757, 1.184, 9.95], [7.131, 2.637, 8.219], [1.788, 3.089, 7.741], [0.415, 7.544, 12.483], [5.706, 2.26, 7.452], [6.842, 6.506, 6.319], [8.022, 5.149, 16.601], [1.371, 9.697, 10.761], [10.0, 2.192, 11.176], [4.938, 8.242, 11.985], [5.395, 6.909, 11.179], [4.278, 7.85, 13.435], [3.962, 9.099, 10.984], [6.227, 9.109, 12.419], [10.175, 1.24, 12.497], [3.44, 3.026, 14.042], [0.997, 6.521, 11.352], [1.808, 2.898, 6.103], [3.081, 8.616, 6.963], [0.796, 0.582, 16.612], [1.982, 8.984, 22.533], [8.92, 0.015, 18.875], [5.482, 8.982, 22.529], [4.309, 9.101, 16.731], [0.441, 6.872, 18.317], [5.37, 10.484, 18.894], [3.733, 2.584, 22.095], [3.2, 1.206, 17.357], [2.289, 9.777, 17.176], [4.928, 3.534, 14.392], [0.638, 5.526, 16.745], [3.735, 4.054, 20.704], [7.234, 4.053, 20.713], [3.911, 2.614, 18.48], [1.991, 6.541, 22.477], [2.075, 5.594, 18.942], [0.232, 4.057, 20.716], [7.232, 2.58, 22.099], [2.24, 7.985, 18.227], [5.614, 7.859, 18.574], [8.982, 6.54, 22.484], [3.839, 6.616, 18.462], [0.03, 1.157, 18.426], [2.327, 9.011, 15.212], [8.704, 2.35, 17.843], [1.632, 10.488, 18.959], [1.986, 3.733, 22.525], [7.236, 1.328, 20.513], [8.863, 1.471, 14.204], [3.74, 6.582, 20.519], [0.224, 1.331, 20.518], [3.058, 3.81, 17.132], [5.485, 5.171, 21.001], [0.23, 9.302, 20.719], [7.235, 6.58, 20.522], [0.746, 2.949, 17.954], [3.731, 9.302, 20.712], [8.98, 3.731, 22.533], [9.629, 3.976, 17.056], [0.544, 7.902, 14.614], [3.734, 7.833, 22.105], [1.767, 2.343, 16.105], [0.232, 7.836, 22.112], [8.982, 5.172, 21.009], [7.007, 7.434, 16.433], [5.483, 1.288, 22.465], [7.232, 7.832, 22.109], [3.731, 1.327, 20.513], [8.904, 7.688, 18.267], [7.234, 9.3, 20.714], [5.484, 6.538, 22.478], [8.624, 8.804, 16.519], [0.231, 2.584, 22.103], [8.723, 0.013, 15.467], [5.483, 10.416, 20.996], [0.234, 6.583, 20.527], [8.98, 8.983, 22.537], [1.981, 10.419, 21.002], [5.48, 3.73, 22.525], [7.342, 6.333, 18.277], [2.108, 6.607, 14.746], [7.532, 2.884, 14.577], [9.12, 5.224, 18.85], [1.98, 1.292, 22.47], [8.98, 10.42, 21.002], [7.185, 1.169, 18.392], [1.985, 5.173, 21.003], [6.816, 5.407, 14.087], [8.978, 1.289, 22.476], [3.009, 1.624, 14.701], [5.466, 5.35, 18.85], [7.693, 6.271, 15.263], [9.054, 7.407, 14.947], [0.056, 9.704, 12.075], [3.592, 7.748, 15.097], [8.853, 9.315, 11.726], [3.808, 6.321, 16.44], [2.224, 7.262, 10.61], [2.374, 5.249, 16.022], [10.245, 2.822, 15.435], [0.299, 9.696, 13.827], [5.78, 2.553, 18.137]]}, "structure_after_r2SCAN": {"cell_angstrom": [10.5, 10.5, 28.0], "elements": "O Si O Si O O Si Si O Si O Si O O O O Si O O O O Si Si O O O Si O O O O O Si O O O O Si O O O O Si O O Si Si Si O O O Si O O Si O O O O O O Si Si O O O O O Si Si Si Si O O O O O Hf O Hf O Hf O O O O Hf O O O Hf O O O Hf Hf O O O O O Hf O O O Hf O O O O O Hf Hf Hf Hf Hf Hf O O Hf O O O O Hf Hf O Hf O O Hf O Hf O O O O Hf Hf Hf O O O O Al O Ti Ti O O O Al O O O", "tags": "11000111100000111010100001100110101010001001010000001100100111111111110012121112111122121221121111122122122212211212212221221212222211112212121111111111111", "positions_angstrom": [[2.112, 3.737, 14.676], [7.238, 3.61, 10.988], [5.775, 4.204, 5.724], [0.482, 7.724, 6.367], [7.397, 4.171, 7.734], [3.012, 3.815, 10.114], [7.295, 9.936, 11.752], [5.234, 8.919, 17.672], [6.25, 3.362, 12.219], [7.151, 4.893, 6.287], [1.87, 5.605, 8.603], [2.647, 4.184, 8.613], [4.549, 8.046, 6.625], [10.038, 4.964, 7.599], [6.883, 2.589, 9.798], [7.121, 5.11, 10.41], [6.409, 6.486, 9.981], [0.224, 9.252, 5.823], [7.582, 7.609, 9.827], [6.677, 8.81, 7.738], [7.475, 0.686, 12.722], [1.114, 0.074, 6.276], [10.056, 5.0, 5.968], [2.691, 8.866, 8.528], [0.391, 0.531, 7.644], [1.618, 5.146, 12.006], [2.114, 3.712, 11.432], [0.072, 7.45, 7.943], [1.223, 1.496, 5.494], [10.37, 6.021, 10.191], [0.01, 8.192, 16.644], [8.544, 4.627, 5.463], [2.543, 8.76, 10.161], [0.797, 4.043, 5.487], [3.057, 2.894, 12.421], [3.434, 2.932, 5.779], [6.895, 10.118, 10.162], [5.918, 7.465, 7.256], [4.088, 4.281, 7.878], [10.306, 6.548, 5.485], [6.59, 9.601, 17.062], [8.363, 1.619, 7.829], [0.286, 5.98, 8.623], [0.806, 2.915, 10.984], [2.669, 10.062, 6.329], [6.284, 3.627, 13.82], [9.507, 0.617, 8.451], [7.537, 9.067, 9.084], [5.611, 6.534, 8.549], [2.092, 7.518, 6.315], [8.942, 9.605, 8.556], [4.738, 3.371, 6.681], [8.769, 3.252, 11.447], [9.73, 1.161, 9.961], [7.131, 2.637, 8.219], [1.788, 3.089, 7.741], [0.332, 7.476, 12.439], [5.706, 2.26, 7.452], [6.842, 6.506, 6.319], [7.798, 4.893, 16.475], [1.339, 9.67, 10.784], [9.932, 2.154, 11.205], [4.865, 8.135, 11.972], [5.34, 6.826, 11.152], [4.145, 7.686, 13.381], [3.928, 9.043, 10.989], [6.184, 8.958, 12.413], [10.086, 1.163, 12.502], [3.3, 2.794, 13.994], [0.973, 6.469, 11.329], [1.808, 2.898, 6.103], [3.081, 8.616, 6.963], [0.558, 0.315, 16.488], [1.666, 8.603, 22.402], [8.626, -0.363, 18.708], [5.166, 8.6, 22.398], [4.01, 8.791, 16.607], [0.196, 6.582, 18.215], [5.068, 10.116, 18.786], [3.417, 2.203, 21.964], [2.907, 0.908, 17.295], [1.993, 9.457, 17.073], [4.789, 3.278, 14.38], [0.361, 5.248, 16.639], [3.419, 3.673, 20.574], [6.919, 3.671, 20.582], [3.626, 2.315, 18.401], [1.675, 6.16, 22.347], [1.764, 5.243, 18.828], [-0.084, 3.676, 20.586], [6.916, 2.198, 21.969], [1.994, 7.639, 18.122], [5.294, 7.496, 18.447], [8.666, 6.159, 22.354], [3.549, 6.21, 18.331], [-0.266, 0.837, 18.282], [2.079, 8.784, 15.07], [8.421, 2.031, 17.751], [1.305, 10.125, 18.837], [1.67, 3.351, 22.394], [6.92, 0.946, 20.383], [8.723, 1.248, 14.225], [3.425, 6.201, 20.388], [-0.091, 0.95, 20.388], [2.792, 3.532, 17.056], [5.169, 4.79, 20.87], [-0.086, 8.921, 20.589], [6.919, 6.199, 20.392], [0.473, 2.633, 17.87], [3.415, 8.921, 20.582], [8.664, 3.35, 22.402], [9.355, 3.677, 16.993], [0.287, 7.749, 14.519], [3.418, 7.452, 21.975], [1.558, 2.068, 16.015], [-0.084, 7.454, 21.982], [8.666, 4.791, 20.878], [6.76, 7.164, 16.364], [5.168, 0.907, 22.334], [6.917, 7.451, 21.978], [3.415, 0.946, 20.383], [8.651, 7.329, 18.188], [6.919, 8.918, 20.584], [5.168, 6.157, 22.348], [8.369, 8.567, 16.511], [-0.085, 2.203, 21.972], [8.473, -0.164, 15.543], [5.168, 10.035, 20.865], [-0.081, 6.202, 20.397], [8.664, 8.602, 22.406], [1.665, 10.038, 20.871], [5.164, 3.349, 22.395], [7.064, 6.006, 18.151], [1.818, 6.389, 14.645], [7.395, 2.689, 14.553], [8.783, 4.83, 18.747], [1.665, 0.911, 22.339], [8.665, 10.038, 20.872], [6.894, 0.826, 18.245], [1.67, 4.792, 20.872], [6.616, 5.198, 14.007], [8.663, 0.908, 22.345], [2.841, 1.386, 14.619], [5.169, 4.973, 18.726], [7.484, 6.062, 15.178], [8.82, 7.226, 14.89], [-0.032, 9.687, 12.058], [3.332, 7.494, 14.984], [8.795, 9.257, 11.628], [3.528, 6.029, 16.302], [2.173, 7.244, 10.591], [2.073, 5.006, 15.886], [10.061, 2.573, 15.36], [-0.022, 9.59, 13.84], [5.486, 2.196, 18.044]]}, "run_times": ["melt and quench of 2 cells with the learned potential PET-MAD, 64 runs (155 atoms): 1,878 to 4,129 s each on 4 vCPUs (AMD EPYC, Intel Xeon).", "r²SCAN relaxation, 128 runs (155 atoms): 105 to 705 s each on 16 vCPUs (AMD EPYC, Intel Xeon).", "HSE06 single point, 4 runs (155 atoms): 358 to 824 s each on 16 vCPUs (AMD EPYC, Intel Xeon)."]}